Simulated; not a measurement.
{"property": "formation energy and charge levels of a defect in a 2D semiconductor or insulator", "host": "monolayer InSe (GaSe type)", "formula": "InSe", "defect": "Ge on a site of In beside a vacancy on a site of Se", "symbol": "Ge_In–v_Se", "series": ["Atoms on a site of In, beside a vacancy on a site of Se, in monolayer InSe, with what is put in changing", "Monolayers with Ge on the site of a cation beside a vacancy on the site of an anion, with the host changing"], "method": "Plane-wave PAW DFT in our DFT code, on a free-standing monolayer that repeats only in its plane, with no symmetry and no vibrations. r²SCAN+rVV10 made 77 rough relaxations in a cell of 36 sites at one k-point, from different sites, remade bonds, random moves and net spins, and from the lowest neutral shapes among 120 relaxations in the learned potential PET-MAD and in another. r²SCAN+rVV10 relaxed the lowest few at each charge in the main cell of 144 sites at Γ, and HSE06, which has no dispersion here, relaxed the lowest few of those, and each charge's shape at the next. r²SCAN+rVV10 also tried HSE06's lowest. rev-vdW-DF2 relaxed only r²SCAN+rVV10's lowest, or failing that HSE06's. Each of these three functionals has its own lattice, which is held. Forces were brought under 0.025 eV/Å. The charges from −2 to +2 were tried. The screened hybrid is a single point on HSE06's structure. It is r²SCAN with a share of exact exchange that follows the sheet's calculated screening, from 14% at short range to 100% at long range. Spin–orbit coupling is only in the values that name it, which are single points with any moment along the normal. Each listed charge's lowest state in the main cell was tested by our DFT code's search for lower electronic states. A charged cell is corrected to a lone defect by our own form of the dielectric-slab correction (after Komsa and others, Phys. Rev. X 4, 031044), with r²SCAN+rVV10's static polarisabilities and the far atoms' potentials.", "lab_check_and_known_error": "This kind missed its lab check for levels, sites and ionisation energies, and passed it for the type of doping. The levels were measured by tunnelling in Mo and W dichalcogenides on substrates, while these sheets are free, and are themselves uncertain by 0.1 to 0.35 eV. With spin–orbit shifts added, HSE06's one-electron levels missed 21 measured depths by 0.30 eV on average (14% of the gap, against a mark of 10%), mostly by being shallower, and ordered 87% of clearly different pairs rightly. Its charge transition levels missed 12 by 0.29 eV (15%), the screened hybrid's by 0.27 (14%), and both ordered only 55% rightly. HSE06 had the measured type of doping in 24 of 26 cases, and the site, shape or spin in 10 of 14, some of them measured on thicker crystals, and two hosts' ionisation energies missed by 3% on average. Before doubtful measurements were set aside those were 25 of 29, 10 of 15 and, for three hosts, 6%. No formation energy was checked against a measurement. In r²SCAN+rVV10, and mostly in Mo and W dichalcogenides, a cell about twice as large moved formation energies and levels by 0.02 eV on average (under 1% of the mean energy or gap), though a shallow carrier's can move by 0.2. In that functional VASP repeated 49 formation energies to 0.02 eV on average (0.7% of their mean size), and 99 levels to under 0.01 eV (0.3% of the gap). In 59 cases from across this kind, a search with three times the starts found an HSE06 state that was over 0.1 eV lower (4% of a typical gap) at 10 of 195 charges, by up to 0.85 eV, though at none in a Mo or W dichalcogenide.", "definitions": "A defect counts as named while its guests stay near their sites and no other atom leaves its own by most of a bond. Other defects of the same atoms, such as swaps, weren't searched in full. Charge transition levels are thermodynamic, between the lowest shapes and spins found at each charge, and include the weakly screened energy of charging a sheet in vacuum. Of the band gaps, only the screened hybrid's and G₀W₀'s have that energy too, so a level just beyond another method's edge (a negative depth) can be inside a free sheet's gap. The screened hybrid's depths can be a few tenths of an eV too large, as its gap is mostly wider than G₀W₀'s and lacks spin–orbit coupling. A substrate or a dielectric would narrow the gap, and make donors and acceptors shallower. A carrier spreads over the cell if its mean weight on the outer half of the atoms is over 60% of that on all. A charge that is only such a carrier isn't counted, and a method that doesn't hold a charge has no value for its levels. A defect that is positive at mid-gap acts as a donor, and one that is negative as an acceptor, while a neutral one may still be a deep trap. There two charges are given where a level lies within 0.1 eV, and a neutral defect's spread carrier counts as given up. The screening length is 2π times the in-plane polarisability. One-electron levels are Kohn–Sham eigenvalues above that method's valence band, aligned by the far atoms with no charge correction. They're among the ten bands on either side of the last filled one, less those that spread over the cell. Without spin or spin–orbit coupling each holds two electrons. HSE06's solid reservoirs have r²SCAN+rVV10's cells, which are scaled to its own minimum unless they hold layers, chains or molecules. In a limit that is rich in one of the host's elements, the monolayer sets the other's, and no further compound is considered. A method in which the monolayer is unstable against its elements has no such limits. Heights count from the bent sheet, and nearest atoms are in Å from the defect's middle, with z along the normal. Moments are Hirshfeld's. A small v is a vacancy.", "notes": ["In r²SCAN+rVV10 the level to the charge -2 lies well inside the conduction band, and isn't listed.", "In the screened hybrid the charge +2 isn't listed as stable, since it's the lowest only at Fermi levels where the perfect sheet itself traps carriers, or within 0.05 eV of those."], "host_values": {"lattice_constants_Å": {"HSE06": [4.039], "r²SCAN+rVV10": [4.007], "rev-vdW-DF2": [4.049]}, "bonds_in_HSE06_Å": {"In–Se": [2.65], "In–In": [2.8]}, "band_gap_eV": {"HSE06": 2.27, "screened hybrid": 3.18, "r²SCAN+rVV10": 2.07, "rev-vdW-DF2": 1.46, "r²SCAN+rVV10 with spin–orbit coupling": 2.05, "G₀W₀ from r²SCAN, on HSE06's structure": 3.02}, "valence_band_from_the_vacuum_eV": {"HSE06": -6.43, "screened hybrid": -6.95, "r²SCAN+rVV10": -6.27, "rev-vdW-DF2": -6.16, "r²SCAN+rVV10 with spin–orbit coupling": -6.24}, "static_screening_length_in_r²SCAN+rVV10_Å": 40.1, "carriers_trapped_by_the_perfect_sheet": {"about": "In the same cells and methods, the sheet with no defect was searched for a pair of holes or of electrons that traps itself, from joined atoms and broken bonds, and in HSE06 for a single carrier, from a few distortions. A positive depth means that they are lower trapped than in the band, and a negative one that the state is metastable. No barrier to trapping was calculated, and none of this was checked against a measurement.", "states": [{"carriers": "a hole", "structure_in_HSE06": "No bond is made or broken. The largest moment is 0.09 μB, on Se.", "transition": "(+1/0)", "above_the_valence_band_eV": {"HSE06": -0.24, "screened hybrid": 0.2}}, {"carriers": "two holes", "structure_in_HSE06": "One In lies 1.09 Å outwards from a site of In, with 3 Se at 2.52 Å. One In lies 1.09 Å outwards from a site of In, with 3 Se at 2.52 Å. Those two sites are 2.80 Å apart, one above the other.", "transition": "(+2/0)", "above_the_valence_band_eV": {"HSE06": -0.41, "screened hybrid": -0.05, "r²SCAN+rVV10": -0.74}}]}, "formation_energy_eV_per_formula_unit": {"HSE06": -1.29, "r²SCAN+rVV10": -1.2, "rev-vdW-DF2": -0.89}}, "formation_energy_when_neutral_eV": {"from diamond-structure Ge, solid In (I4/mmm) and solid Se (P3_121)": {"HSE06": 3.61, "r²SCAN+rVV10": 3.55, "rev-vdW-DF2": 2.83}, "on the two limits": "They are lower bounds, since a guest's own compounds with the host's elements may form first, which can raise them by several eV.", "In-rich, with Ge from diamond-structure Ge": {"HSE06": 2.32, "r²SCAN+rVV10": 2.35, "rev-vdW-DF2": 1.94}, "Se-rich, with Ge from diamond-structure Ge": {"HSE06": 2.32, "r²SCAN+rVV10": 2.35, "rev-vdW-DF2": 1.94}}, "energy_to_part_it_into_its_two_neutral_defects_eV": {"HSE06": 0.69, "r²SCAN+rVV10": 0.68, "rev-vdW-DF2": 0.45}, "charge_with_the_Fermi_level_at_mid_gap": {"HSE06": "+1 or 0", "screened hybrid": "0", "r²SCAN+rVV10": "0", "rev-vdW-DF2": "0"}, "charges_stable_within_the_gap": {"HSE06": [1, 0, -1], "screened hybrid": [1, 0, -1]}, "charge_transition_levels": [{"transition": "(+2/+1)", "from_the_vacuum_eV": {"HSE06": -6.86, "screened hybrid": -6.92, "r²SCAN+rVV10": -6.97, "rev-vdW-DF2": -6.97, "r²SCAN+rVV10 with spin–orbit coupling": -6.96}, "above_the_valence_band_eV": {"HSE06": -0.43, "screened hybrid": 0.03, "r²SCAN+rVV10": -0.7, "rev-vdW-DF2": -0.82, "r²SCAN+rVV10 with spin–orbit coupling": -0.72}, "below_the_conduction_band_eV": {"HSE06": 2.69, "screened hybrid": 3.15, "r²SCAN+rVV10": 2.77, "rev-vdW-DF2": 2.28, "r²SCAN+rVV10 with spin–orbit coupling": 2.77}, "notes_on_the_results": {"caution": ["In HSE06 and the screened hybrid the perfect sheet's own level for trapped holes is deeper than this one or within 0.2 eV of it, so in this step the defect holds them little better, if at all."]}}, {"transition": "(+1/0)", "from_the_vacuum_eV": {"HSE06": -5.36, "screened hybrid": -5.47, "r²SCAN+rVV10": -5.5, "rev-vdW-DF2": -5.54, "r²SCAN+rVV10 with spin–orbit coupling": -5.49}, "above_the_valence_band_eV": {"HSE06": 1.07, "screened hybrid": 1.48, "r²SCAN+rVV10": 0.77, "rev-vdW-DF2": 0.62, "r²SCAN+rVV10 with spin–orbit coupling": 0.75}, "below_the_conduction_band_eV": {"HSE06": 1.19, "screened hybrid": 1.7, "r²SCAN+rVV10": 1.3, "rev-vdW-DF2": 0.85, "r²SCAN+rVV10 with spin–orbit coupling": 1.3}}, {"transition": "(0/-1)", "from_the_vacuum_eV": {"HSE06": -4.87, "screened hybrid": -4.94, "r²SCAN+rVV10": -4.85, "rev-vdW-DF2": -4.99, "r²SCAN+rVV10 with spin–orbit coupling": -4.85}, "above_the_valence_band_eV": {"HSE06": 1.56, "screened hybrid": 2.01, "r²SCAN+rVV10": 1.42, "rev-vdW-DF2": 1.17, "r²SCAN+rVV10 with spin–orbit coupling": 1.39}, "below_the_conduction_band_eV": {"HSE06": 0.71, "screened hybrid": 1.17, "r²SCAN+rVV10": 0.65, "rev-vdW-DF2": 0.29, "r²SCAN+rVV10 with spin–orbit coupling": 0.65}}], "agreement_of_the_methods": "HSE06, r²SCAN+rVV10 and rev-vdW-DF2 agree on the sign of the formation energy from the elements, and span 0.78 eV, or 22% of the largest. HSE06, screened hybrid, r²SCAN+rVV10 and rev-vdW-DF2 agree on its charge at mid-gap, though a level lies close to there. From the vacuum, the 4 functionals' (+2/+1) levels span 0.11 eV, or 5% of HSE06's gap. From the vacuum, the 4 functionals' (+1/0) levels span 0.18 eV, or 8% of HSE06's gap. From the vacuum, the 4 functionals' (0/-1) levels span 0.14 eV, or 6% of HSE06's gap.", "states": [{"charge": 2, "method": "HSE06", "net_spin_μB": 1, "structure": "One Ge lies 0.09 Å inwards from a site of In, with 2 Se at 2.42 Å and 1 In at 2.75 Å. A site of Se is empty, and around it In–In is 4.80 Å, against 4.04 Å in the perfect sheet. The two sites are 2.65 Å apart.", "largest_moments_μB": ["Ge 0.47", "In 0.12", "Se 0.07", "Se 0.07", "Se 0.05", "Se 0.05"], "Bader_charges_e": ["Ge +0.38"], "one_electron_levels_in_the_gap_eV": {"HSE06": ["1.86: up, empty, 67% on In, 28% on Se, 5% on Ge", "1.02: down, empty, 35% on Ge, 32% on In, 32% on Se", "1.96: down, empty, 62% on In, 31% on Se, 7% on Ge"], "r²SCAN+rVV10 with spin–orbit coupling": ["0.54: empty", "1.45: empty", "1.52: empty", "1.95 (×3): empty", "1.98: empty"]}, "charge_correction_eV": 2.69, "nearest_atoms": ["Ge 0.00 -1.17 1.20", "Se -1.83 -2.25 2.36", "Se 1.83 -2.25 2.36", "In 0.00 -1.29 -1.54", "In -2.40 2.55 1.16", "In 2.40 2.55 1.16", "Se -2.01 4.64 2.63", "Se 2.01 4.64 2.63", "Se 4.01 1.17 2.64", "Se -4.01 1.17 2.64", "In 4.04 -1.13 1.29", "In -4.04 -1.13 1.29", "In 1.99 -4.75 1.29", "In -1.99 -4.75 1.29"]}, {"charge": 1, "method": "HSE06", "net_spin_μB": 0, "structure": "One Ge lies 0.41 Å sideways from a site of In, with 2 Se at 2.51 Å and 1 In at 2.71 Å. A site of Se is empty, and around it In–In is 4.47 Å, against 4.04 Å in the perfect sheet. The two sites are 2.64 Å apart.", "Bader_charges_e": ["Ge +0.28"], "one_electron_levels_in_the_gap_eV": {"HSE06": ["0.20: filled, 48% on Se, 31% on In, 21% on Ge", "1.92: empty, 61% on In, 32% on Se, 7% on Ge"], "r²SCAN+rVV10 with spin–orbit coupling": ["0.11 (×2): filled", "1.47 (×2): empty", "1.81 (×2): empty"]}, "charge_correction_eV": 0.67, "nearest_atoms": ["Ge 0.00 -0.96 1.33", "Se 1.80 -2.36 2.37", "Se -1.80 -2.36 2.37", "In 0.00 -1.52 -1.32", "In -2.23 2.18 1.17", "In 2.24 2.20 1.17", "Se -1.98 4.36 2.60", "Se 1.99 4.37 2.61", "In 1.96 -4.82 1.29", "In -1.96 -4.82 1.29", "Se 4.00 0.96 2.61", "Se -4.00 0.95 2.62", "In 4.01 -1.35 1.29", "In -4.01 -1.35 1.29"]}, {"charge": 0, "method": "HSE06", "net_spin_μB": 1, "structure": "One Ge lies 0.29 Å sideways from a site of In, with 2 Se at 2.50 Å and 1 In at 2.74 Å. A site of Se is empty, and around it In–In is 3.26 Å, against 4.04 Å in the perfect sheet. The two sites are 2.64 Å apart. Of the host's atoms, these have drawn together: In–In from 4.04 to 3.26 Å.", "largest_moments_μB": ["In 0.16", "In 0.16", "Ge 0.11", "In 0.06", "In 0.06", "In 0.06"], "Bader_charges_e": ["Ge +0.32"], "one_electron_levels_in_the_gap_eV": {"HSE06": ["0.02: up, filled, 67% on Se, 33% on In", "0.18: up, filled, 52% on Se, 34% on In, 14% on Ge", "0.92: up, filled, 51% on In, 36% on Se, 12% on Ge", "0.03: down, filled, 67% on Se, 33% on In", "0.36: down, filled, 45% on Se, 35% on In, 20% on Ge", "1.53: down, empty, 55% on In, 35% on Se, 10% on Ge"], "r²SCAN+rVV10 with spin–orbit coupling": ["0.03 (×2): filled", "0.16: filled", "0.28: filled", "0.81: filled", "1.22: empty"]}, "nearest_atoms": ["Ge 0.00 -1.02 1.34", "Se 1.81 -2.39 2.38", "Se -1.81 -2.39 2.38", "In -1.63 2.16 1.32", "In 1.64 2.16 1.32", "In 0.00 -1.41 -1.38", "Se -3.78 1.05 2.55", "Se 3.78 1.05 2.55", "In 3.96 -1.26 1.30", "In -3.96 -1.26 1.30", "Se -1.96 4.48 2.62", "Se 1.97 4.48 2.62", "In 1.97 -4.81 1.27", "In -1.97 -4.81 1.27"]}, {"charge": -1, "method": "HSE06", "net_spin_μB": 0, "structure": "One Ge lies 0.10 Å outwards and 0.22 Å sideways from a site of In, with 2 Se at 2.52 Å and 1 In at 2.76 Å. A site of Se is empty, and around it In–In is 2.94 Å, against 4.04 Å in the perfect sheet. The two sites are 2.65 Å apart. Of the host's atoms, these have drawn together: In–In from 4.04 to 2.94 Å.", "Bader_charges_e": ["Ge +0.35"], "one_electron_levels_in_the_gap_eV": {"HSE06": ["0.05: filled, 66% on Se, 34% on In", "0.16: filled, 65% on Se, 35% on In", "0.43: filled, 47% on Se, 36% on In, 17% on Ge", "1.03: filled, 51% on In, 37% on Se, 12% on Ge"], "r²SCAN+rVV10 with spin–orbit coupling": ["0.05 (×2): filled", "0.16 (×2): filled", "0.42 (×2): filled", "0.98 (×2): filled"]}, "charge_correction_eV": 0.67, "nearest_atoms": ["Ge 0.00 -1.06 1.45", "In 1.47 2.25 1.48", "In -1.47 2.25 1.48", "Se -1.85 -2.45 2.44", "Se 1.85 -2.46 2.44", "In 0.00 -1.43 -1.28", "Se 3.72 1.08 2.59", "Se -3.72 1.08 2.59", "In -3.92 -1.22 1.32", "In 3.92 -1.22 1.32", "In 1.98 -4.81 1.26", "In -1.98 -4.81 1.26", "Se -1.99 4.62 2.68", "Se 1.99 4.62 2.69"]}], "lowest_neutral_shapes_of_the_search": [{"method": "r²SCAN+rVV10, roughly, in the small cell", "above_the_lowest_eV": 0.0, "net_spin_μB": 1, "structure": "One Ge lies 0.05 Å outwards and 0.40 Å sideways from a site of In, with 2 Se at 2.48 and 2.54 Å and 1 In at 2.72 Å. A site of Se is empty, and around it In–In is 3.30 Å, against 4.01 Å in the perfect sheet. The two sites are 2.64 Å apart."}, {"method": "r²SCAN+rVV10, roughly, in the small cell", "above_the_lowest_eV": 0.55, "net_spin_μB": 1, "structure": "One Ge lies 0.47 Å inwards and 0.99 Å sideways from a site of In, with 2 Se at 2.42 Å and 1 In at 2.69 Å. A site of Se is empty, and around it In–In is 2.97 Å, against 4.01 Å in the perfect sheet. The two sites are 2.64 Å apart. Of the host's atoms, these have drawn together: In–In from 4.01 to 2.97 Å."}, {"method": "r²SCAN+rVV10, roughly, in the small cell", "above_the_lowest_eV": 0.59, "net_spin_μB": 1, "structure": "One Se lies 2.53 Å from the sheet's middle plane, with 1 Ge at 2.38 Å and 2 In at 2.75 and 2.82 Å. One Ge lies 0.15 Å inwards and 1.01 Å sideways from a site of In, with 2 Se at 2.38 and 2.50 Å and 2 In at 2.67 and 2.78 Å. A site of Se is empty, and around it In–In is 3.46 Å, against 4.01 Å in the perfect sheet. A site of Se is empty, and around it In–In is 4.37 Å, against 4.01 Å in the perfect sheet."}, {"method": "r²SCAN+rVV10, roughly, in the small cell", "above_the_lowest_eV": 1.05, "net_spin_μB": 1, "structure": "One Se lies 0.21 Å inwards and 1.23 Å sideways from a site of In, with 1 Ge at 2.57 Å and 2 In at 2.67 and 2.82 Å. From it, that site's other neighbours are 1 Se at 3.67 Å. One Ge lies 0.12 Å beyond the sheet's outer plane of atoms, with 2 Se at 2.57 Å and 1 In at 2.90 Å. A site of Se is empty, and around it In–In is 3.24 Å, against 4.01 Å in the perfect sheet. A site of Se is empty, and around it In–In is 4.53 Å, against 4.01 Å in the perfect sheet. Of the host's atoms, these have drawn together: In–In from 4.01 to 3.24 Å."}], "run_times": ["r²SCAN+rVV10 single point in our DFT code (36 atoms): 12 s on 4 vCPUs (AMD EPYC).", "r²SCAN+rVV10 rough relaxations of the search, up to eight in turn, in our DFT code, 15 runs (35 atoms): 62 to 1,482 s each on 4 vCPUs (AMD EPYC, Intel Xeon).", "relaxations with a learned potential, and not DFT (35 atoms): 11 s on one shared H100.", "relaxations with the learned potential PET-MAD, and not DFT (35 atoms): 70 s on 16 vCPUs (Intel Xeon).", "r²SCAN+rVV10 single point in our DFT code, 6 runs (143 to 144 atoms): 79 to 665 s each on 16 vCPUs (AMD EPYC, Intel Xeon).", "r²SCAN+rVV10 relaxation in our DFT code, 8 runs (143 atoms): 155 to 896 s each on 16 vCPUs (AMD EPYC, Intel Xeon).", "HSE06 single point in our DFT code (144 atoms): 15 s on one H200.", "HSE06 relaxation in our DFT code, 13 runs (143 atoms): 16 to 37 s each on one H100.", "HSE06 search for a lower electronic state in our DFT code, 4 runs (143 atoms): 47 to 61 s each on one H100.", "r²SCAN+rVV10 search for a lower electronic state in our DFT code, 3 runs (143 atoms): 329 to 537 s each on 16 vCPUs (AMD EPYC, Intel Xeon).", "screened hybrid single point in our DFT code (144 atoms): 53 s on one H200.", "screened hybrid single point with a search for a lower electronic state in our DFT code, 4 runs (143 atoms): 74 to 163 s each on one H100.", "rev-vdW-DF2 single point in our DFT code (144 atoms): 48 s on 16 vCPUs (AMD EPYC).", "rev-vdW-DF2 relaxation with a search for a lower electronic state in our DFT code, 4 runs (143 atoms): 126 to 838 s each on 16 vCPUs (AMD EPYC, Intel Xeon).", "r²SCAN+rVV10 spin–orbit single point in our DFT code (144 atoms): 18 s on one H200.", "r²SCAN+rVV10 spin–orbit single point with a search for a lower electronic state in our DFT code, 4 runs (143 atoms): 19 to 57 s each on one H100.", "r²SCAN+rVV10 search for a lower electronic state in our DFT code, in which at least one calculation stopped for want of memory (143 atoms): 205 s on 16 vCPUs (AMD EPYC).", "r²SCAN+rVV10 search for a lower electronic state in our DFT code (143 atoms): 17 s on one H100."]}